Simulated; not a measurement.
{"formula": "BaBiO2I", "space_group": "Cmcm", "property": "effective masses", "method": {"name": "r²SCAN without spin–orbit coupling or phonons, as the bare bands' conductivity masses, averaged over each edge's carriers at 300 K", "program": "The DFT code and BoltzTraP2 26.3.1", "known_error": "Without spin–orbit coupling, masses in compounds of Tl, Pb, Bi, Po or At can be far off, and in our tests on two lead chalcogenides were about four times the measured ones or more."}, "notes": ["A carrier's mass is the harmonic mean over directions.", "The distance to the next band is the least at one k-point, among the states within 0.1 eV of the edge.", "Spin–orbit coupling on its heavy atoms can change the masses markedly.", "Coordinates of k are in the reciprocal axes of the conventional cell.", "The remaining notes are on the crystal's structure and ground state.", "With spin–orbit coupling a gap in r²SCAN is usually too narrow, so it needn't be nearer the real one than the gap without."], "structure": {"cell": {"a": 6.11, "b": 14.274, "c": 5.864}, "sites": [["Ba", "4c", 0, 0.1009, 0.25], ["Bi", "4c", 0, 0.432, 0.25], ["O", "8e", 0.2785, 0, 0], ["I", "4c", 0, 0.7527, 0.25]], "relaxed_in": "r²SCAN", "starting_structure": "a measured one from the Crystallography Open Database"}, "values": {"electron_mass_mₑ": 0.64, "electron_masses_by_direction_mₑ": {"along c": 0.41, "along a": 0.54, "along b": 2.5}, "electron_density_of_states_mass_mₑ": 1.0, "effective_density_of_conduction_states_at_300_K_per_cm3": 2.6e+19, "conduction_bottom_at": "zone-boundary point k = (0, 1, 0)", "distance_to_the_next_conduction_band_eV": 0.29, "hole_mass_mₑ": 2.7, "hole_masses_by_direction_mₑ": {"along a": 1.4, "along c": 2.8, "along b": 34}, "hole_density_of_states_mass_mₑ": 4.7, "effective_density_of_valence_states_at_300_K_per_cm3": 2.6e+20, "valence_top_at": "near k = (0.53, 0, 0)", "distance_to_the_next_valence_band_eV": 0.39}, "ground_state": {"method": "r²SCAN", "program": "dft", "energy_above_hull_meV_per_atom": 0, "magnetic_order": "none"}, "notes_on_the_results": {"notes": ["The remaining notes are on the crystal's structure and ground state.", "Without spin–orbit coupling, a wide gap in r²SCAN of an oxide of Bi is typically within about 10% of the measured edge of absorption."]}, "run_times": {"this_property": ["r²SCAN single point with band energies, 2 runs (10 atoms, 36 k-points): 8 s (bands at 42 k-points) and 8 s (bands at 1 k-point) on 4 vCPUs (AMD EPYC).", "r²SCAN single point with band energies, 5 runs (10 atoms, 36 k-points): from 8 s (bands at 256 k-points) to 14 s (bands at 221 k-points) on 16 vCPUs (AMD EPYC), summing to 50 s.", "BoltzTraP2, band interpolation and Boltzmann transport (10 atoms, 6 bands, 588 irreducible k-points): 17 s on 4 vCPUs (AMD EPYC).", "Together these used 16 vCPU-minutes."]}}